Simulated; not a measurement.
{"formula": "MgIrPdIn", "space_group": "F-43m", "property": "plasma frequency and Fermi velocity", "method": {"name": "r²SCAN", "program": "The DFT code and BoltzTraP2 26.3.1", "known_error": "In our tests on 28 metals, its plasma frequencies missed the measured ones by 13% in the median and were mostly too high, most of all in the magnets Fe and FeSn, at 1.7 and 2.6 times the measured."}, "notes": ["BoltzTraP2 interpolated the bands from 120 irreducible k-points. The sums over the Fermi surface are at 300 K, without spin–orbit coupling. The plasma frequency is Drude's, unscreened. All electrons are taken to have one mean free path λ, which isn't calculated. Correlations that make electrons heavier are left out."], "values": {"plasma_frequency_eV": 5.96, "rms_fermi_velocity_1e5_m_per_s": 7.44, "resistivity_times_mean_free_path_1e-16_ohm_m2": 11.5}, "structure": {"cell": {"a": 6.366}, "sites": [["Mg", "4a", 0, 0, 0], ["Ir", "4c", 0.25, 0.25, 0.25], ["Pd", "4d", 0.75, 0.75, 0.75], ["In", "4b", 0.5, 0.5, 0.5]], "relaxed_in": "r²SCAN", "starting_structure": "a calculated one from the Alexandria database"}, "ground_state": {"method": "r²SCAN", "program": "dft", "energy_above_hull_meV_per_atom": 17, "magnetic_order": "none"}, "notes_on_the_results": {"notes": ["On their own k-mesh, these sums have 0.40 states per eV and atom at the Fermi level."]}, "run_times": {"this_property": ["r²SCAN single point with band energies, 3 runs (4 atoms, 9×9×9 k-mesh): from 10 s (bands at 47 k-points) to 18 s (bands at 320 k-points) on 4 vCPUs (AMD EPYC), summing to 40 s.", "BoltzTraP2, band interpolation and Boltzmann transport, 2 runs (4 atoms, 3 bands): 9 s (47 irreducible k-points) and 11 s (120 irreducible k-points) on 4 vCPUs (AMD EPYC).", "Together these used 4.0 vCPU-minutes."]}}